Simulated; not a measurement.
{"formula": "CsHgPuTe3", "space_group": "P2_1/m", "property": "electric field gradients and quadrupole couplings", "method": {"name": "r²SCAN+rVV10", "program": "dft", "known_error": "In our tests on 74 crystals, none a known magnet or with a U, 83 quadrupole couplings lay typically 10% from the measured ones, but small ones can be far off, and in four salts with nearly degenerate d orbitals Fe's Mössbauer splittings were mostly 1.6 to 3 times too large."}, "notes": ["The gradients are for atoms at rest. Vzz is the tensor's principal value of largest size. A coupling is the size of eQVzz/h, for the isotope's tabulated quadrupole moment Q (Stone, IAEA, INDC(NDS)-0833, 2021). A site's number counts its element's sites in the structure's order. The gradients are calculated with harder PAW data than usual, which can change the gradients at elements other than Hg by about a tenth.", "Spin–orbit coupling is left out, which can move the gradients at and beside Hg, Pu and Te. In our tests it moved some heavy elements' by next to nothing, and Bi's in Bi₂Se₃ by over half.", "The remaining notes are on the crystal's structure and ground state.", "A partly filled 5f shell has several states in r²SCAN, and a calculation can end in one that is up to 0.1 eV per atom above the lowest, with another gap and another ranking of the magnetic orders.", "Spin–orbit coupling, which is left out, splits the 5f bands of plutonium, and may change the band gap markedly.", "r²SCAN+rVV10 can choose the wrong magnetic order, or give one to a crystal that really has none."], "caution": "Some of these results are doubtful; see the notes after them.", "structure": {"cell": {"a": 9.743, "b": 4.605, "c": 11.02, "beta": 108.98}, "sites": [["Cs", "2e", 0.2302, 0.25, 0.267], ["Hg", "2e", 0.0877, 0.25, 0.6253], ["Pu", "2e", 0.6814, 0.25, 0.1357], ["Te", "2e", 0.1003, 0.25, 0.8807], ["Te", "2e", 0.5263, 0.25, 0.8413], ["Te", "2e", 0.7798, 0.25, 0.4498]], "relaxed_in": "r²SCAN+rVV10", "starting_structure": "a calculated one from the Alexandria database"}, "values": {"sites": {"Cs": {"Vzz_1e21_V_per_m2": -2.78, "asymmetry": 0.57, "isotope": "133Cs", "quadrupole_coupling_size_MHz": 0.23, "highest_NQR_line_MHz": 0.048}, "Pu": {"Vzz_1e21_V_per_m2": null}, "Te1": {"Vzz_1e21_V_per_m2": 45.4, "asymmetry": 0.02}, "Te2": {"Vzz_1e21_V_per_m2": 2.42, "asymmetry": 0.09}, "Te3": {"Vzz_1e21_V_per_m2": -20.1, "asymmetry": 0.52}}}, "ground_state": {"method": "r²SCAN+rVV10", "program": "dft", "energy_above_hull_meV_per_atom": 1, "magnetic_order": "ferrimagnetic"}, "notes_on_the_results": {"notes": ["In 10²¹ V/m², Vzz comes out as −11.3 (asymmetry 0.82) at Pu. That isn't given as a value, since the f shell may be partly filled, and this calculation can't be relied on for which of its orbitals are filled.", "The gradients are those of the magnetic state, whose order, uneven filling of the orbitals or slight distortion can give a site a gradient or an asymmetry that the structure's symmetry forbids. Where it makes a site's atoms differ, the largest is given. Vzz runs from −12.0 to −11.4 at Hg, from −11.3 to +6.0 at Pu, from +43.3 to +45.4 at Te1, from −1.53 to +2.42 at Te2 and from −20.1 to −15.7 at Te3. An NQR line leaves out the hyperfine field of that order, which would split it.", "Where the asymmetry is near 1, Vzz's sign and axis say little.", "The remaining notes are on the crystal's structure and ground state.", "The ground state's moments on plutonium are the spins alone, without the orbital moments that spin–orbit coupling brings. The real moments on plutonium, and their order, may be quite different, or they may vanish.", "Its opposed Pu moments are equal, as in an antiferromagnet, and it counts as ferrimagnetic only because the cell that was calculated lacks the symmetry that relates their sites in the structure that is given.", "In its magnetic order, a distortion shifts atoms by up to 0.07 Å, which is averaged out in the structure that is given.", "In r²SCAN+rVV10, a gap as narrow as this crystal's is often half the real one, or less."]}, "run_times": {"this_property": ["r²SCAN+rVV10 single point with electric field gradients (48 atoms, 24 k-points, spin-polarised, 800 eV cutoff): 38 min on 32 vCPUs (Intel Xeon)."]}}